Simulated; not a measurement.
{"material": "ScRh on F-terminated diamond(001)", "family": "contacts to diamond", "design": {"semiconductor": "diamond", "face": "(001)", "contact": "ScRh", "termination": "F"}, "name": "ScRh on F-terminated diamond(001)", "semiconductor": "diamond", "semiconductor_face": "(001)", "contact": "ScRh", "contact_structure": "relaxed from COD 2310892", "contact_space_group": "Pm-3m", "spin": "none, so any magnetic order is left out", "terminating_element": "F", "segregated_element": null, "method": "Periodic cells of alternating semiconductor and contact, each with two interfaces and its own orientation of the contact, which takes the strain. The learned potential PET-MAD chose each cell's endings and arrangement. Our DFT code then relaxed all but the semiconductor's middle in r²SCAN (PAW, 480 eV). A barrier joins r²SCAN's Fermi level to the bulk's HSE06 band edges through the electrostatic potential in that middle, with spin–orbit coupling in the valence edge. It and the interface energy are means of the cell's two interfaces. The interface energy is against the bulk semiconductor and the strained contact, whose strain energy is the learned potential's, at the chemical potentials given, which are in the middle of any range that is left free, and against the pure element for any added atoms. That with no reservoir has each cell at the potentials that favour it least, of those that the two crystals allow. A relaxation has settled once its forces are under 0.12 eV/Å and the next step promises under 0.03 eV, or once they are under 0.35 eV/Å and two steps have gained under 0.03 eV.", "check_against_measurements": {"summary": "This method failed its comparison with measurements on such contacts. Against published hole barriers of 38 contacts on bare or terminated diamond, it was 0.62 eV off (root mean square), and 0.31 eV too high on average. The difference between two contacts or terminations was 0.66 eV off, which ties with the 0.67 eV of predicting none. Compounds and interface energies are unchecked. That comparison came before terminated faces were made to keep their order, and a rerun of most of those cases was no better. The calculated gap is 5.30 eV, against a measured 5.47 (as quoted by Baumann and Nemanich, Journal of Applied Physics 83, 2072, 1998). So these values are this method's, and aren't known to be a real contact's.", "properties": {}}, "notes": ["with one cell, the barrier is that of the arrangement found, and another search could give a different one", "the interface energy includes the added atoms' binding, against their own gas or crystal, so it can be negative", "every interface is clean and at 0 K; the search lets the outer 3 to 4 Å of each crystal mix, which for a reactive metal can take up most or all of the contact, as that may be only 11 Å thick", "the search is short and can miss the lowest arrangement, and the barriers have no image lowering or band bending", "the k-mesh is shifted to leave out the zone's centre, so states at a band's very edge aren't sampled; a negative barrier means that the Fermi level lies in the band, and its size is rough", "VASP supplied the band edges' small steps from the k-mesh to the true extrema, and the spin–orbit shift", "each face has one terminating atom for each of its outer atoms, and the search favoured arrangements that keep that layer on it under the contact"], "electron_barrier_eV": 0.37, "hole_barrier_eV": 4.93, "hse06_band_gap_eV": 5.3, "interface_energy_J_per_m2": -2.39, "interface_energy_with_no_reservoir_J_per_m2": -1.87, "values_are": "means over the cells", "cells_without_a_result": 0, "barrier_standard_error_eV": 0.23, "barrier_standard_error_is": "from the 0.23 eV by which such a contact's cells usually scatter", "chemical_potentials_against_the_elements_eV": {"C": 0.0, "Sc": -1.09, "Rh": -1.09}, "cells": [{"contact_face": "(100)", "contact_strains_percent": [-0.8, -0.8], "area_angstrom2": 50.7, "formula": "C160F16Rh20Sc23", "electron_barrier_eV": 0.37, "hole_barrier_eV": 4.93, "interface_energy_J_per_m2": -2.39, "k_mesh": [4, 4, 1], "largest_force_eV_per_angstrom": 0.247, "relaxation_settled": true, "thickest_mixed_layer_angstrom": 0.0, "contact_atoms": 43, "contact_atoms_over_3.6_angstrom_from_the_semiconductors": 43, "structure_from_the_learned_potential": {"lattice_angstrom": [[5.035, 5.035, 0.0], [-5.035, 5.035, 0.0], [1.261, -2.507, 36.364]], "species": ["Sc", "Sc", "Sc", "Sc", "Sc", "Rh", "Rh", "Rh", "Rh", "Rh", "Sc", "Sc", "Sc", "Sc", "F", "F", "F", "F", "F", "F", "F", "F", "C", "C", "C", "C", "C", "C", "C", "C", "C", "C", "C", "C", "C", "C", "C", "C", "C", "C", "C", "C", "C", "C", "C", "C", "C", "C", "C", "C", "C", "C", "C", "C", "C", "C", "C", "C", "C", "C", "C", "C", "C", "C", "C", "C", "C", "C", "C", "C", "C", "C", "C", "C", "C", "C", "C", "C", "C", "C", "C", "C", "C", "C", "C", "C", "C", "C", "C", "C", "C", "C", "C", "C", "C", "C", "C", "C", "C", "C", "C", "C", "C", "C", "C", "C", "C", "C", "C", "C", "C", "C", "C", "C", "C", "C", "C", "C", "C", "C", "C", "C", "C", "C", "C", "C", "C", "C", "C", "C", "C", "C", "C", "C", "C", "C", "C", "C", "C", "C", "C", "C", "C", "C", "C", "C", "C", "C", "C", "C", "C", "C", "C", "C", "C", "C", "C", "C", "C", "C", "C", "C", "C", "C", "C", "C", "C", "C", "C", "C", "C", "C", "C", "C", "C", "C", "C", "C", "C", "C", "C", "C", "F", "F", "F", "F", "F", "F", "F", "F", "Sc", "Sc", "Sc", "Sc", "Rh", "Rh", "Rh", "Rh", "Rh", "Sc", "Sc", "Sc", "Sc", "Sc", "Rh", "Rh", "Rh", "Rh", "Rh", "Sc", "Sc", "Sc", "Sc", "Sc", "Rh", "Rh", "Rh", "Rh", "Rh"], "cartesian_positions_angstrom": [[-0.296, 6.802, -13.651], [1.744, 2.794, -13.648], [2.773, 5.789, -13.649], [-4.303, 4.763, -13.647], [-1.28, 3.779, -13.477], [1.647, 7.743, -12.009], [-2.353, 5.885, -12.01], [0.825, 4.846, -12.01], [-0.214, 1.676, -12.007], [3.757, 3.778, -11.855], [-0.424, 6.538, -10.466], [2.897, 6.049, -10.464], [-4.046, 4.629, -10.457], [1.487, 2.922, -10.457], [-2.559, 5.038, -8.361], [0.05, 2.527, -8.364], [-0.033, 5.043, -8.331], [2.508, 4.998, -8.343], [5.011, 5.051, -8.326], [0.0, 7.588, -8.345], [-2.49, 7.54, -8.339], [-2.497, 2.493, -8.34], [-2.98, 5.036, -7.027], [0.463, 2.52, -7.027], [0.444, 5.038, -7.02], [2.057, 5.034, -7.013], [0.46, 7.554, -7.018], [2.075, 7.547, -7.02], [-4.582, 5.041, -7.004], [2.071, 2.516, -7.017], [0.068, 3.777, -6.254], [0.07, 1.263, -6.249], [2.448, 3.774, -6.246], [0.072, 8.813, -6.25], [2.451, 6.293, -6.248], [0.069, 6.296, -6.254], [-2.587, 3.777, -6.255], [-2.588, 6.296, -6.253], [3.777, 6.295, -5.426], [3.779, 3.776, -5.422], [-1.261, 3.777, -5.429], [-1.258, 6.293, -5.432], [1.257, 3.775, -5.26], [1.261, 8.81, -5.264], [1.262, 1.264, -5.264], [1.26, 6.295, -5.265], [-1.26, 2.517, -4.499], [3.778, 5.036, -4.494], [-1.258, 5.038, -4.501], [-1.26, 7.55, -4.496], [1.26, 2.518, -4.401], [1.256, 5.037, -4.406], [1.262, 7.553, -4.408], [-3.779, 5.038, -4.411], [0.0, 0.0, -3.561], [0.0, 2.518, -3.561], [-2.518, 2.518, -3.561], [-2.518, 5.036, -3.561], [2.518, 2.518, -3.561], [2.518, 5.036, -3.561], [0.0, 5.036, -3.561], [0.0, 7.553, -3.561], [0.0, 1.259, -2.67], [0.0, 3.777, -2.67], [-2.518, 3.777, -2.67], [-2.518, 6.294, -2.67], [2.518, 3.777, -2.67], [2.518, 6.294, -2.67], [0.0, 6.294, -2.67], [0.0, 8.812, -2.67], [-3.777, 3.777, -1.78], [1.259, 1.259, -1.78], [-1.259, 1.259, -1.78], [-1.259, 3.777, -1.78], [-1.259, 6.294, -1.78], [3.777, 3.777, -1.78], [1.259, 3.777, -1.78], [1.259, 6.294, -1.78], [-3.777, 5.036, -0.89], [1.259, 2.518, -0.89], [-1.259, 2.518, -0.89], [-1.259, 5.036, -0.89], [-1.259, 7.553, -0.89], [3.777, 5.036, -0.89], [1.259, 5.036, -0.89], [1.259, 7.553, -0.89], [-2.518, 2.518, 0.0], [-2.518, 5.036, 0.0], [0.0, 0.0, 0.0], [0.0, 2.518, 0.0], [0.0, 5.036, 0.0], [0.0, 7.553, 0.0], [2.518, 2.518, 0.0], [2.518, 5.036, 0.0], [-2.518, 3.777, 0.89], [-2.518, 6.294, 0.89], [0.0, 1.259, 0.89], [0.0, 3.777, 0.89], [0.0, 6.294, 0.89], [0.0, 8.812, 0.89], [2.518, 3.777, 0.89], [2.518, 6.294, 0.89], [-1.259, 1.259, 1.78], [-1.259, 3.777, 1.78], [-3.777, 3.777, 1.78], [1.259, 1.259, 1.78], [1.259, 3.777, 1.78], [1.259, 6.294, 1.78], [-1.259, 6.294, 1.78], [3.777, 3.777, 1.78], [-1.259, 2.518, 2.67], [-1.259, 5.036, 2.67], [-3.777, 5.036, 2.67], [1.259, 2.518, 2.67], [1.259, 5.036, 2.67], [1.259, 7.553, 2.67], [-1.259, 7.553, 2.67], [3.777, 5.036, 2.67], [0.0, 0.0, 3.561], [0.0, 2.518, 3.561], [-2.518, 2.518, 3.561], [-2.518, 5.036, 3.561], [2.518, 2.518, 3.561], [2.518, 5.036, 3.561], [0.0, 5.036, 3.561], [0.0, 7.553, 3.561], [0.001, 8.813, 4.443], [0.0, 3.777, 4.442], [0.0, 1.258, 4.441], [0.001, 6.294, 4.443], [-2.517, 6.294, 4.454], [-2.518, 3.774, 4.451], [2.517, 6.295, 4.449], [2.518, 3.776, 4.452], [-1.245, 3.776, 5.334], [-1.244, 6.298, 5.335], [1.246, 8.812, 5.334], [1.247, 6.298, 5.333], [-1.246, 1.261, 5.332], [-1.245, 8.812, 5.333], [1.244, 1.259, 5.335], [1.245, 3.779, 5.334], [-3.793, 5.034, 6.222], [3.792, 5.037, 6.221], [-1.245, 5.036, 6.222], [1.246, 5.039, 6.219], [-1.241, 2.517, 6.224], [-1.245, 7.556, 6.224], [1.242, 2.519, 6.221], [1.245, 7.555, 6.223], [2.518, 5.037, 7.059], [-2.519, 5.037, 7.062], [-2.521, 7.556, 7.062], [2.52, 7.556, 7.058], [0.003, 5.038, 7.16], [-0.001, 10.072, 7.167], [0.0, 7.555, 7.162], [0.001, 2.52, 7.168], [2.52, 3.782, 7.92], [-2.523, 6.296, 7.921], [-2.519, 3.777, 7.921], [2.519, 6.296, 7.917], [-0.002, 1.26, 8.094], [-0.002, 6.296, 8.087], [0.003, 8.812, 8.091], [-0.002, 3.781, 8.091], [3.709, 3.78, 8.909], [-1.332, 6.3, 8.906], [-3.71, 6.3, 8.916], [-3.708, 3.785, 8.914], [-1.33, 3.777, 8.915], [1.328, 6.295, 8.905], [1.328, 3.781, 8.909], [3.704, 6.295, 8.915], [-1.718, 7.558, 9.673], [-1.708, 5.04, 9.67], [1.709, 7.556, 9.667], [1.717, 5.04, 9.674], [3.329, 5.033, 9.682], [1.704, 2.526, 9.683], [-1.722, 2.516, 9.687], [-3.313, 5.044, 9.688], [-1.226, 5.031, 10.991], [1.226, 7.567, 10.99], [3.804, 5.035, 10.996], [-1.261, 7.519, 11.0], [1.23, 2.538, 10.997], [1.265, 5.075, 11.002], [-1.307, 2.509, 11.023], [-3.72, 5.05, 11.026], [-2.282, 5.44, 13.109], [2.255, 7.15, 13.112], [0.845, 4.023, 13.118], [-0.875, 8.566, 13.117], [-0.016, 6.301, 14.507], [-3.984, 4.194, 14.659], [2.092, 2.331, 14.661], [-1.088, 3.375, 14.664], [2.908, 5.229, 14.662], [-0.015, 1.266, 16.126], [1.995, 7.286, 16.302], [-2.027, 5.316, 16.304], [-0.999, 8.312, 16.303], [0.969, 4.289, 16.306], [-1.024, 3.266, 17.89], [3.018, 5.297, 17.89], [1.982, 2.272, 17.89], [-4.048, 4.302, 17.889], [-0.018, 6.302, 17.912], [2.003, 7.315, 19.51], [0.996, 4.282, 19.51], [-0.016, 1.266, 19.509], [-1.029, 8.322, 19.51], [-2.037, 5.289, 19.51], [-1.025, 3.269, 21.129], [3.017, 5.299, 21.129], [1.982, 2.275, 21.129], [-4.048, 4.304, 21.131], [-0.019, 6.304, 21.109]]}, "structure_relaxed_in_r2scan": {"lattice_angstrom": [[5.035, 5.035, 0.0], [-5.035, 5.035, 0.0], [1.265, -2.514, 36.693]], "species": ["Sc", "Sc", "Sc", "Sc", "Sc", "Rh", "Rh", "Rh", "Rh", "Rh", "Sc", "Sc", "Sc", "Sc", "F", "F", "F", "F", "F", "F", "F", "F", "C", "C", "C", "C", "C", "C", "C", "C", "C", "C", "C", "C", "C", "C", "C", "C", "C", "C", "C", "C", "C", "C", "C", "C", "C", "C", "C", "C", "C", "C", "C", "C", "C", "C", "C", "C", "C", "C", "C", "C", "C", "C", "C", "C", "C", "C", "C", "C", "C", "C", "C", "C", "C", "C", "C", "C", "C", "C", "C", "C", "C", "C", "C", "C", "C", "C", "C", "C", "C", "C", "C", "C", "C", "C", "C", "C", "C", "C", "C", "C", "C", "C", "C", "C", "C", "C", "C", "C", "C", "C", "C", "C", "C", "C", "C", "C", "C", "C", "C", "C", "C", "C", "C", "C", "C", "C", "C", "C", "C", "C", "C", "C", "C", "C", "C", "C", "C", "C", "C", "C", "C", "C", "C", "C", "C", "C", "C", "C", "C", "C", "C", "C", "C", "C", "C", "C", "C", "C", "C", "C", "C", "C", "C", "C", "C", "C", "C", "C", "C", "C", "C", "C", "C", "C", "C", "C", "C", "C", "C", "C", "F", "F", "F", "F", "F", "F", "F", "F", "Sc", "Sc", "Sc", "Sc", "Rh", "Rh", "Rh", "Rh", "Rh", "Sc", "Sc", "Sc", "Sc", "Sc", "Rh", "Rh", "Rh", "Rh", "Rh", "Sc", "Sc", "Sc", "Sc", "Sc", "Rh", "Rh", "Rh", "Rh", "Rh"], "cartesian_positions_angstrom": [[-0.285, 6.8, -13.829], [1.745, 2.784, -13.828], [2.765, 5.79, -13.829], [-4.3, 4.77, -13.828], [-1.278, 3.777, -13.63], [1.651, 7.743, -12.15], [-2.346, 5.885, -12.151], [0.829, 4.846, -12.149], [-0.209, 1.671, -12.15], [3.758, 3.778, -12.04], [-0.398, 6.592, -10.65], [2.88, 5.998, -10.65], [-4.083, 4.656, -10.644], [1.528, 2.9, -10.643], [-2.542, 5.03, -8.331], [0.023, 2.525, -8.333], [-0.021, 5.038, -8.315], [2.533, 5.034, -8.336], [5.036, 5.029, -8.344], [-0.018, 7.554, -8.336], [-2.524, 7.56, -8.344], [-2.5, 2.513, -8.315], [-2.99, 5.034, -7.014], [0.472, 2.519, -7.016], [0.466, 5.036, -7.012], [2.045, 5.038, -7.007], [0.472, 7.551, -7.008], [2.051, 7.551, -7.011], [-4.566, 5.035, -7.009], [2.047, 2.52, -7.01], [0.082, 3.777, -6.238], [0.079, 1.256, -6.245], [2.438, 3.777, -6.243], [0.082, 8.812, -6.244], [2.435, 6.29, -6.237], [0.084, 6.298, -6.238], [-2.6, 3.776, -6.238], [-2.598, 6.298, -6.246], [3.776, 6.293, -5.427], [3.778, 3.776, -5.429], [-1.259, 3.777, -5.428], [-1.258, 6.296, -5.429], [1.26, 3.776, -5.253], [1.258, 8.813, -5.252], [1.258, 1.259, -5.256], [1.259, 6.294, -5.249], [-1.259, 2.518, -4.5], [3.777, 5.034, -4.499], [-1.258, 5.036, -4.5], [-1.26, 7.553, -4.499], [1.259, 2.517, -4.407], [1.258, 5.034, -4.405], [1.26, 7.554, -4.405], [-3.777, 5.037, -4.407], [0.0, 0.0, -3.561], [0.0, 2.518, -3.561], [-2.518, 2.518, -3.561], [-2.518, 5.036, -3.561], [2.518, 2.518, -3.561], [2.518, 5.036, -3.561], [0.0, 5.036, -3.561], [0.0, 7.553, -3.561], [0.0, 1.259, -2.67], [0.0, 3.777, -2.67], [-2.518, 3.777, -2.67], [-2.518, 6.294, -2.67], [2.518, 3.777, -2.67], [2.518, 6.294, -2.67], [0.0, 6.294, -2.67], [0.0, 8.812, -2.67], [-3.777, 3.777, -1.78], [1.259, 1.259, -1.78], [-1.259, 1.259, -1.78], [-1.259, 3.777, -1.78], [-1.259, 6.294, -1.78], [3.777, 3.777, -1.78], [1.259, 3.777, -1.78], [1.259, 6.294, -1.78], [-3.777, 5.036, -0.89], [1.259, 2.518, -0.89], [-1.259, 2.518, -0.89], [-1.259, 5.036, -0.89], [-1.259, 7.553, -0.89], [3.777, 5.036, -0.89], [1.259, 5.036, -0.89], [1.259, 7.553, -0.89], [-2.518, 2.518, 0.0], [-2.518, 5.036, 0.0], [0.0, 0.0, 0.0], [0.0, 2.518, 0.0], [0.0, 5.036, 0.0], [0.0, 7.553, 0.0], [2.518, 2.518, 0.0], [2.518, 5.036, 0.0], [-2.518, 3.777, 0.89], [-2.518, 6.294, 0.89], [0.0, 1.259, 0.89], [0.0, 3.777, 0.89], [0.0, 6.294, 0.89], [0.0, 8.812, 0.89], [2.518, 3.777, 0.89], [2.518, 6.294, 0.89], [-1.259, 1.259, 1.78], [-1.259, 3.777, 1.78], [-3.777, 3.777, 1.78], [1.259, 1.259, 1.78], [1.259, 3.777, 1.78], [1.259, 6.294, 1.78], [-1.259, 6.294, 1.78], [3.777, 3.777, 1.78], [-1.259, 2.518, 2.67], [-1.259, 5.036, 2.67], [-3.777, 5.036, 2.67], [1.259, 2.518, 2.67], [1.259, 5.036, 2.67], [1.259, 7.553, 2.67], [-1.259, 7.553, 2.67], [3.777, 5.036, 2.67], [0.0, 0.0, 3.561], [0.0, 2.518, 3.561], [-2.518, 2.518, 3.561], [-2.518, 5.036, 3.561], [2.518, 2.518, 3.561], [2.518, 5.036, 3.561], [0.0, 5.036, 3.561], [0.0, 7.553, 3.561], [-0.001, 8.812, 4.445], [0.001, 3.776, 4.444], [0.001, 1.258, 4.445], [-0.001, 6.294, 4.445], [-2.516, 6.294, 4.453], [-2.515, 3.776, 4.455], [2.516, 6.294, 4.454], [2.515, 3.776, 4.453], [-1.242, 3.773, 5.341], [-1.245, 6.295, 5.341], [1.245, 8.812, 5.337], [1.243, 6.296, 5.34], [-1.245, 1.26, 5.338], [-1.248, 8.814, 5.337], [1.246, 1.257, 5.338], [1.244, 3.777, 5.34], [-3.792, 5.034, 6.228], [3.794, 5.037, 6.229], [-1.249, 5.034, 6.228], [1.246, 5.037, 6.228], [-1.246, 2.515, 6.232], [-1.244, 7.556, 6.228], [1.246, 2.516, 6.228], [1.243, 7.555, 6.23], [2.519, 5.036, 7.065], [-2.521, 5.036, 7.068], [-2.516, 7.553, 7.066], [2.515, 7.554, 7.068], [-0.002, 5.033, 7.169], [0.002, 10.073, 7.177], [-0.001, 7.548, 7.175], [0.001, 2.523, 7.173], [2.519, 3.777, 7.912], [-2.521, 6.295, 7.916], [-2.52, 3.777, 7.918], [2.522, 6.293, 7.916], [-0.002, 1.264, 8.097], [-0.0, 6.288, 8.1], [-0.002, 8.81, 8.096], [-0.002, 3.78, 8.1], [3.694, 3.775, 8.904], [-1.342, 6.298, 8.91], [-3.697, 6.295, 8.906], [-3.698, 3.776, 8.911], [-1.343, 3.777, 8.913], [1.342, 6.295, 8.908], [1.342, 3.778, 8.903], [3.695, 6.292, 8.91], [-1.734, 7.558, 9.673], [-1.731, 5.038, 9.673], [1.733, 7.554, 9.672], [1.732, 5.032, 9.67], [3.31, 5.033, 9.683], [1.725, 2.518, 9.678], [-1.729, 2.514, 9.687], [-3.305, 5.038, 9.684], [-1.261, 5.045, 11.01], [1.265, 7.548, 11.01], [3.805, 5.035, 10.986], [-1.243, 7.554, 11.004], [1.232, 2.518, 10.982], [1.242, 5.034, 11.0], [-1.277, 2.507, 11.005], [-3.753, 5.041, 11.003], [-2.243, 5.42, 13.28], [2.219, 7.177, 13.282], [0.867, 4.078, 13.288], [-0.89, 8.519, 13.288], [-0.012, 6.299, 14.679], [-3.979, 4.192, 14.787], [2.095, 2.332, 14.786], [-1.08, 3.37, 14.788], [2.917, 5.229, 14.787], [-0.012, 1.263, 16.261], [2.001, 7.292, 16.462], [-2.025, 5.306, 16.462], [-1.005, 8.312, 16.463], [0.981, 4.286, 16.464], [-1.018, 3.264, 18.032], [3.023, 5.294, 18.033], [1.988, 2.269, 18.032], [-4.042, 4.299, 18.032], [-0.012, 6.299, 18.054], [2.01, 7.308, 19.663], [0.996, 4.276, 19.663], [-0.012, 1.264, 19.661], [-1.021, 8.322, 19.663], [-2.035, 5.29, 19.663], [-1.018, 3.264, 21.29], [3.023, 5.294, 21.29], [1.988, 2.269, 21.29], [-4.042, 4.299, 21.29], [-0.012, 6.299, 21.269]]}}], "notes_on_the_results": {"notes": ["the search could add or remove atoms at the chemical potentials given, as if from a reservoir, and the interface energy includes what that gained; had the two crystals been their only source, with pure elements left over, the same cells would give −1.87 J/m², or less if those elements reacted in turn"]}, "run_times": ["structure search with the learned potential PET-MAD (219 atoms): 1,857 s on 16 vCPUs (AMD EPYC).", "r²SCAN relaxation in our DFT code (219 atoms): 465 s on 16 vCPUs (Intel Xeon).", "r²SCAN single point in our DFT code (219 atoms): 746 s on 16 vCPUs (Intel Xeon)."]}